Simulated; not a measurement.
{"material": "amorphous SiO₂/largely crystalline HfO₂ with an oxide layer of 50% Dy and 50% Ra, at 3.6×10¹⁴ cations/cm²", "family": "thinner and thicker dipole layers between amorphous silica and largely crystalline hafnia", "design": {"dopant": "Ra", "codopant": "Dy", "share": 50, "cations": 4}, "added_cations_1e14_per_cm2": {"Dy": 1.81, "Ra": 1.81}, "method": "Learned potentials made this structure. NEP89 quenched the two films, and PET-MAD relaxed them, and then, with every mass set to 25 u, melted the middle of the stack at 5000 K, held it at 3200 K for 4.5 ps, cooled it to 1400 K in 9 ps and then to 100 K, and relaxed it. r²SCAN in our DFT code at 500 eV (PAW, Γ point, dipole correction) then relaxed it for up to 12 steps, towards 0.12 eV/Å. Atoms tagged 0 stayed where the potentials put them, and those tagged 2 moved as one body. The undoped stacks' and crystalline oxides' values were calculated beforehand in our DFT code, with the same PAW files. A threshold shift is the vacuum step of a blank, which is the same stack with a layer of HfO₂, less this stack's. The learned potential is poor for open 4f shells, so it melted Y in place of Dy, and only the DFT relaxation tells the two apart. There Dy is trivalent, with its 4f electrons held in the core, so their levels are left out of the gap. The blank's layer has as many cations as this one. What HSE06 adds to the blank is taken from a blank with eight. No cell was tested for whether bonds still join the silica to the hafnia.", "check_against_measurements": "At this dose the method failed its check. With La, Al and Y, mean shifts from the blank were 0.165 V off, where predicting no shift gives 0.166, though the three came out in the measured order. From the stack with no layer, which wasn't the check's zero, they were 0.05 V off. The measured values were interpolated or scaled from other doses, and the other elements and quantities are unchecked at this one. Measured with Dy alone, in other stacks: about −0.25 V from a 1 nm cap, of which an unknown share reached the interface (Van Elshocht et al., Journal of Vacuum Science and Technology B 27, 209, 2009). No measured shift was compared for Ra.", "limits": "There is no silicon channel, gate metal or fixed charge, and the layer was put at the interface by hand. The potentials have no explicit long-range electrostatics. PET-MAD's energies favour large dipoles more than r²SCAN's do, so it probably exaggerates differences between layers. The slab's free faces can set its gap. The melt's height is fixed by an assumed volume for each oxide, which the added thickness mostly repeats.", "note": "This is one small glass. Its step scatters from glass to glass by 0.6 to 1.2 V, depending on the layer, so only the mean of many is a prediction. A state's shares are as our DFT code divides it among the atoms, and another division would give other shares.", "caution": "Some of these results are doubtful; see the notes after them.", "zero_of_the_shifts": "The blank only adds HfO₂ to HfO₂, which should shift nothing, yet its vacuum step lies 0.21 ± 0.05 V from that of the stack with no layer, for an unknown cause. So the zero of these shifts is unsure by about that much, and those from the blank were mostly more negative than the measured ones.", "threshold_shift_of_all_cells_V": {"mean": -0.518, "standard_error": 0.079, "cells": 128, "mean_from_the_stack_with_no_layer": -0.305}, "r2SCAN": {"vacuum_step_hafnia_less_silica_eV": -1.359, "slab_gap_eV": 4.022, "highest_filled_state_shares": {"O": 0.96, "Si": 0.0, "Hf": 0.04, "Ra": 0.0, "Dy": 0.0}, "lowest_empty_state_shares": {"O": 0.4, "Si": 0.0, "Hf": 0.6, "Ra": 0.0, "Dy": 0.0}, "threshold_shift_V": -0.07, "largest_force_left_eV_per_angstrom": 0.11, "dopants": {"Dy": {"effective_coordination_number": 4.62, "oxygen_bond_angstrom": 2.216, "share_of_its_oxygens_on_Si": 0.6, "share_of_its_oxygens_on_Hf": 0.6}, "Ra": {"effective_coordination_number": 7.46, "oxygen_bond_angstrom": 2.959, "share_of_its_oxygens_on_Si": 0.53, "share_of_its_oxygens_on_Hf": 0.65}}, "Si_O_Si_bridges": 43, "oxygens_on_one_Si": 10, "O_O_bonds": 0}, "structure_from_the_learned_potentials": {"cell_angstrom": [10.5, 10.5, 28.0], "elements": "O O O O O Si Si O O O O O O O Si O O Si O O O Si Si Si Si O O Si O O O Si O Si O O O O O O O Si O O O Si O Si O O Si Si O O Si O Si O O Si Si O O O Si O Si O O Si O Si O O O O Hf Hf O Hf Hf O O O O O O O O Hf O O Hf Hf O Hf O Hf Hf O O O Hf O Hf Hf O Hf O Hf O O O O Hf O Hf Hf O Hf O Hf O Hf O O O O O O O O O O O O O O O Hf Hf Hf O O O Ra O O Dy Ra O Dy O", "tags": "000100001100000111100001011101001111100100100110101111101101001110011110211212212211111222212122211111211222112122121222111211122212112221212112111111111", "positions_angstrom": [[8.595, 2.858, 5.176], [7.49, 2.323, 7.486], [4.572, 2.184, 7.77], [8.331, 2.793, 18.441], [8.938, 7.068, 8.427], [7.246, 3.088, 6.077], [4.482, 1.883, 6.181], [7.182, 4.684, 6.359], [5.935, 4.534, 10.878], [5.236, 10.367, 9.119], [0.291, 10.341, 7.84], [3.583, 8.041, 5.724], [9.866, 8.601, 6.134], [5.073, 6.066, 6.288], [10.054, 2.414, 5.778], [8.033, 4.075, 12.341], [0.0, 5.539, 12.37], [4.535, 1.363, 9.156], [3.08, 0.715, 9.647], [5.875, 2.416, 5.497], [7.478, 7.368, 6.326], [3.532, 6.531, 6.328], [8.811, 2.454, 8.408], [3.595, 3.727, 13.602], [6.568, 6.095, 6.863], [8.312, 3.523, 9.576], [3.656, 8.589, 10.51], [1.862, 10.106, 13.966], [2.935, 6.519, 7.849], [3.593, 4.699, 9.673], [10.207, 0.818, 5.44], [3.209, 9.513, 6.312], [0.386, 0.269, 14.031], [9.144, 8.423, 11.096], [2.216, 6.827, 11.856], [2.255, 9.384, 12.544], [9.028, 1.162, 9.272], [2.65, 5.409, 5.514], [6.499, 6.269, 8.484], [5.071, 2.378, 10.237], [4.184, 0.282, 5.936], [2.167, 3.931, 6.055], [1.144, 5.515, 9.8], [8.343, 9.506, 7.953], [10.048, 2.59, 7.388], [7.696, 6.844, 9.437], [2.822, 0.946, 14.153], [9.527, 10.202, 8.85], [8.075, 5.798, 10.616], [0.786, 3.398, 5.352], [4.482, 3.82, 10.7], [3.148, 8.15, 12.0], [9.75, 9.729, 10.382], [3.584, 3.433, 11.998], [0.812, 6.282, 11.202], [2.064, 4.099, 7.69], [3.721, 9.718, 9.357], [4.367, 7.738, 13.049], [1.741, 9.798, 5.716], [7.544, 4.236, 10.818], [8.673, 8.107, 7.158], [3.147, 9.31, 7.914], [10.366, 7.45, 10.674], [2.142, 3.749, 14.289], [5.033, 6.514, 13.98], [3.262, 2.797, 5.651], [2.335, 5.307, 8.76], [7.672, 8.186, 10.338], [5.373, 0.045, 14.442], [4.31, 1.195, 14.833], [6.659, 6.583, 14.032], [0.245, 10.005, 6.25], [4.038, 2.786, 22.757], [2.757, 2.271, 18.797], [4.644, 2.718, 14.421], [1.596, 2.785, 22.818], [9.72, 8.129, 18.381], [2.746, 4.535, 22.392], [9.246, 8.034, 20.804], [7.864, 6.497, 16.184], [0.157, 6.284, 21.294], [9.287, 9.79, 22.754], [10.425, 6.282, 19.232], [8.79, 2.438, 15.298], [5.618, 6.405, 19.126], [0.137, 9.833, 19.229], [8.847, 8.105, 12.649], [9.286, 2.789, 22.756], [6.845, 2.787, 22.811], [2.745, 1.035, 22.391], [6.526, 1.037, 20.993], [2.952, 6.165, 18.755], [7.992, 4.536, 22.385], [2.338, 4.257, 18.703], [1.596, 9.783, 22.817], [0.159, 2.786, 21.288], [9.248, 1.043, 20.8], [7.517, 3.15, 16.586], [1.132, 0.99, 18.591], [5.611, 10.072, 19.152], [6.336, 4.96, 16.511], [9.321, 8.012, 16.374], [2.745, 8.034, 22.394], [5.667, 2.378, 19.171], [4.697, 5.876, 17.386], [5.407, 6.287, 21.284], [6.522, 4.537, 20.994], [7.992, 8.036, 22.386], [8.023, 6.92, 18.275], [4.312, 1.098, 18.431], [3.998, 1.037, 20.806], [2.773, 10.207, 18.708], [6.846, 6.287, 22.809], [4.039, 9.789, 22.763], [6.443, 8.209, 18.519], [3.997, 8.041, 20.807], [2.633, 8.157, 18.914], [7.995, 1.037, 22.383], [1.274, 1.036, 21.002], [0.161, 9.784, 21.287], [8.788, 4.77, 16.907], [9.692, 4.475, 18.612], [8.07, 9.606, 18.576], [5.408, 2.786, 21.285], [6.494, 8.108, 16.497], [3.722, 4.214, 17.303], [0.34, 2.86, 19.249], [1.272, 4.537, 21.006], [1.598, 6.284, 22.824], [4.041, 6.287, 22.76], [9.14, 5.92, 14.715], [6.846, 9.788, 22.812], [1.164, 7.987, 17.683], [4.078, 0.854, 16.437], [9.243, 4.543, 20.801], [3.994, 4.541, 20.804], [9.287, 6.286, 22.765], [6.801, 1.258, 17.056], [1.274, 8.031, 21.005], [7.408, 1.037, 18.947], [5.407, 9.788, 21.288], [8.568, 5.968, 12.901], [4.294, 8.143, 17.768], [6.523, 8.038, 20.995], [4.34, 6.767, 15.466], [1.186, 6.457, 15.374], [0.875, 4.507, 17.417], [4.401, 5.131, 13.556], [4.405, 8.993, 15.736], [8.292, 10.11, 14.965], [0.663, 1.218, 16.773], [0.526, 2.3, 14.99], [2.314, 9.018, 15.076]]}, "structure_after_r2SCAN": {"cell_angstrom": [10.5, 10.5, 28.0], "elements": "O O O O O Si Si O O O O O O O Si O O Si O O O Si Si Si Si O O Si O O O Si O Si O O O O O O O Si O O O Si O Si O O Si Si O O Si O Si O O Si Si O O O Si O Si O O Si O Si O O O O Hf Hf O Hf Hf O O O O O O O O Hf O O Hf Hf O Hf O Hf Hf O O O Hf O Hf Hf O Hf O Hf O O O O Hf O Hf Hf O Hf O Hf O Hf O O O O O O O O O O O O O O O Hf Hf Hf O O O Ra O O Dy Ra O Dy O", "tags": "000100001100000111100001011101001111100100100110101111101101001110011110211212212211111222212122211111211222112122121222111211122212112221212112111111111", "positions_angstrom": [[8.595, 2.858, 5.176], [7.49, 2.323, 7.486], [4.572, 2.184, 7.77], [9.042, 2.84, 18.456], [8.938, 7.068, 8.427], [7.246, 3.088, 6.077], [4.482, 1.883, 6.181], [7.182, 4.684, 6.359], [6.0, 4.554, 10.831], [5.29, 10.377, 9.056], [0.291, 10.341, 7.84], [3.583, 8.041, 5.724], [9.866, 8.601, 6.134], [5.073, 6.066, 6.288], [10.054, 2.414, 5.778], [8.119, 4.062, 12.317], [0.107, 5.532, 12.344], [4.586, 1.366, 9.152], [3.149, 0.706, 9.662], [5.875, 2.416, 5.497], [7.478, 7.368, 6.326], [3.532, 6.531, 6.328], [8.811, 2.454, 8.408], [3.764, 3.753, 13.568], [6.568, 6.095, 6.863], [8.36, 3.551, 9.551], [3.765, 8.564, 10.434], [2.199, 10.101, 13.98], [2.935, 6.519, 7.849], [3.623, 4.702, 9.643], [10.207, 0.818, 5.44], [3.209, 9.513, 6.312], [0.703, 0.189, 14.119], [9.179, 8.426, 11.086], [2.271, 6.902, 11.817], [2.475, 9.458, 12.502], [9.006, 1.156, 9.266], [2.65, 5.409, 5.514], [6.499, 6.269, 8.484], [5.139, 2.389, 10.214], [4.184, 0.282, 5.936], [2.167, 3.931, 6.055], [1.166, 5.526, 9.8], [8.343, 9.506, 7.953], [10.048, 2.59, 7.388], [7.702, 6.847, 9.444], [3.111, 0.973, 14.197], [9.527, 10.202, 8.85], [8.133, 5.811, 10.606], [0.786, 3.398, 5.352], [4.551, 3.843, 10.652], [3.272, 8.172, 11.934], [9.772, 9.742, 10.378], [3.686, 3.476, 11.972], [0.869, 6.318, 11.194], [2.064, 4.099, 7.69], [3.786, 9.722, 9.324], [4.498, 7.756, 12.939], [1.741, 9.798, 5.716], [7.61, 4.253, 10.812], [8.673, 8.107, 7.158], [3.147, 9.31, 7.914], [10.404, 7.466, 10.647], [2.345, 3.737, 14.307], [5.204, 6.56, 13.845], [3.262, 2.797, 5.651], [2.335, 5.307, 8.76], [7.697, 8.192, 10.34], [5.677, 0.088, 14.362], [4.644, 1.258, 14.778], [6.776, 6.512, 13.611], [0.245, 10.005, 6.25], [4.743, 2.925, 22.791], [3.506, 2.416, 18.781], [4.888, 2.78, 14.298], [2.301, 2.924, 22.852], [10.422, 8.273, 18.377], [3.45, 4.673, 22.426], [9.95, 8.173, 20.837], [8.51, 6.599, 16.374], [0.862, 6.423, 21.327], [9.991, 9.928, 22.788], [11.102, 6.422, 19.273], [9.231, 2.477, 15.352], [6.29, 6.56, 19.133], [0.907, 9.932, 19.262], [8.929, 8.14, 12.644], [9.99, 2.928, 22.79], [7.549, 2.926, 22.845], [3.449, 1.173, 22.425], [7.23, 1.176, 21.027], [3.649, 6.314, 18.838], [8.696, 4.675, 22.419], [3.048, 4.404, 18.723], [2.301, 9.922, 22.85], [0.864, 2.925, 21.322], [9.953, 1.182, 20.834], [8.095, 3.273, 16.69], [1.876, 1.129, 18.63], [6.304, 10.207, 19.194], [6.961, 5.099, 16.572], [9.976, 8.051, 16.41], [3.45, 8.172, 22.428], [6.352, 2.541, 19.244], [5.32, 6.076, 17.377], [6.112, 6.426, 21.317], [7.226, 4.676, 21.028], [8.697, 8.174, 22.42], [8.701, 7.085, 18.404], [5.062, 1.25, 18.366], [4.702, 1.176, 20.84], [3.521, 10.349, 18.7], [7.55, 6.426, 22.843], [4.743, 9.928, 22.797], [7.086, 8.355, 18.547], [4.701, 8.179, 20.84], [3.254, 8.305, 18.954], [8.699, 1.176, 22.417], [1.978, 1.174, 21.036], [0.865, 9.923, 21.321], [9.446, 4.855, 16.977], [10.406, 4.592, 18.65], [8.761, 9.757, 18.55], [6.112, 2.925, 21.318], [7.076, 8.119, 16.522], [4.383, 4.391, 17.294], [1.066, 2.988, 19.287], [1.976, 4.676, 21.04], [2.303, 6.423, 22.858], [4.746, 6.426, 22.794], [9.361, 6.008, 14.683], [7.551, 9.926, 22.845], [1.859, 8.085, 17.667], [4.558, 0.989, 16.402], [9.948, 4.681, 20.835], [4.699, 4.679, 20.838], [9.991, 6.425, 22.799], [7.232, 1.421, 17.178], [1.978, 8.17, 21.039], [8.084, 1.148, 19.002], [6.112, 9.926, 21.322], [8.656, 5.974, 12.909], [4.921, 8.283, 17.783], [7.228, 8.176, 21.028], [4.814, 6.881, 15.428], [1.586, 6.418, 15.25], [1.557, 4.685, 17.483], [4.385, 5.234, 13.57], [4.784, 9.078, 15.744], [8.594, 10.136, 14.853], [1.275, 1.332, 16.859], [0.917, 2.21, 14.998], [2.742, 9.011, 15.033]]}, "notes_on_the_results": {"known_limit": "Where our DFT code holds a lanthanide's 4f shell in the core, it uses pslibrary's PAW files with an added f projector. That projector was set by agreement with VASP, so a repeat in VASP isn't wholly independent. "}, "run_times": ["melt and quench of 2 cells with the learned potential PET-MAD, 64 runs (153 atoms): 2,595 to 5,361 s each on 4 vCPUs (AMD EPYC, Intel Xeon).", "r²SCAN relaxation in our DFT code, 128 runs (153 atoms): 208 to 2,687 s each on 16 vCPUs (AMD EPYC, Intel Xeon).", "HSE06 single point in our DFT code, 4 runs (153 atoms): 413 to 945 s each on 16 vCPUs (AMD EPYC, Intel Xeon)."]}